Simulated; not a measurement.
{"formula": "EuPtSi", "space_group": "P2_13", "property": "relaxed structure and formation energy", "method": {"name": "r²SCAN", "program": "dft", "known_error": "On alloys and other crystals with few anions or none in our tests, it missed measured formation enthalpies by 0.05 eV per atom and volumes by 1.5% on average. Its competing phases and elements may have used any of our builds. Put on one zero, their energies agreed within 0.13 meV per atom in nine of ten, but about one magnetic run in fifty ended in another state."}, "notes": ["A learned potential took the relaxation's first steps, and DFT finished it. No distortion of lower symmetry was looked for, except any that an order of spins or orbitals brings, so the crystal may be unstable against one.", "The hull is built from a list of measured and predicted phases of these elements, in the same method. Most of those were relaxed by a learned potential and then loosely by DFT, which in a few left the potential's cell as it was.", "In our tests the cohesive energies of 22 transition metals missed by 0.4 eV per atom on average, and a compound carries its elements' errors in proportion.", "The states at the Fermi level are averaged over about 0.1 eV.", "The formation energy is relative to distorted bcc Eu (antiferromagnetic in r²SCAN), fcc Pt and diamond Si.", "r²SCAN puts Eu's filled 4f levels too high, which narrows the gap of a compound of divalent Eu or closes it, and its volume can be 5% too small.", "r²SCAN can choose the wrong magnetic order in a metal."], "caution": "Some of these results are doubtful; see the notes after them.", "structure": {"cell": {"a": 6.419}, "sites": [["Eu", "4a", 0.1241, 0.1241, 0.1241], ["Pt", "4a", 0.8336, 0.8336, 0.8336], ["Si", "4a", 0.4153, 0.4153, 0.4153]], "relaxed_in": "r²SCAN", "before_relaxation": {"source": "a calculated one from the Materials Project", "space_group": "P2_13", "cell": {"a": 6.427}, "sites": [["Eu", "4a", 0.1235, 0.1235, 0.1235], ["Pt", "4a", 0.8344, 0.8344, 0.8344], ["Si", "4a", 0.4141, 0.4141, 0.4141]]}}, "values": {"formation_energy_eV_per_atom": -1.139, "energy_above_hull_meV_per_atom": 0, "cohesive_energy_eV_per_atom": 5.32, "band_gap_eV": 0.0, "states_at_fermi_level_per_eV_per_atom": 0.5, "unenhanced_sommerfeld_coefficient_mJ_per_K2_per_mol_of_atoms": 1.17, "density_g_per_cm3": 9.42, "volume_Å3_per_atom": 22.04, "magnetic_order": "ferromagnetic", "kind_of_order_is_decided_in_this_method": false, "net_moment_μB_per_formula_unit": 6.95, "formation_energy_with_spin_orbit_eV_per_atom": -1.132, "band_gap_with_spin_orbit_eV": 0.0, "states_at_fermi_level_with_spin_orbit_per_eV_per_atom": null, "dimensions_of_bonding": 3, "is_polar": false, "nearest_neighbours_Å": {"Pt–Si": 2.33, "Eu–Pt": 3.23}, "neighbours": {"Eu": "4 Pt (1 at 3.23 and 3 at 3.24 Å), 4 Si (1 at 3.24 and 3 at 3.26 Å) and 6 Eu at 3.93 Å [3 more Si at 3.72 Å]", "Pt": "3 Si at 2.33 Å and 4 Eu (1 at 3.23 and 3 at 3.24 Å)", "Si": "3 Pt at 2.33 Å and 4 Eu (1 at 3.24 and 3 at 3.26 Å) [3 more Eu at 3.72 Å]"}, "shortest_distances_of_other_pairs_Å": {"Si–Si": 4.0}, "lowest_mixture_of_other_formulas": [{"formula": "Eu2PtSi3", "space_group": "P6/mmm", "share_of_atoms": 0.476, "formation_energy_eV_per_atom": -0.923, "structure_is_by_analogy": true}, {"formula": "EuPt2Si", "space_group": "Cmcm", "share_of_atoms": 0.381, "formation_energy_eV_per_atom": -1.126, "structure_is_from": "Alexandria"}, {"formula": "Eu5Pt4", "space_group": "Pnma", "share_of_atoms": 0.143, "formation_energy_eV_per_atom": -1.004, "structure_is_from": "the Materials Project"}], "energy_above_that_mixture_meV_per_atom": -127}, "measured": ["The measured magnetic order is antiferromagnetic, helical, k = (0.2, 0.3, 0), at 0.3 K, by neutron diffraction, on a single crystal (Kaneko et al., arXiv:1811.06661, 2018).", "The measured Néel temperature is 4 K, by neutron diffraction, on a single crystal (Kaneko et al., arXiv:1811.06661, 2018).", "The measured valence of the f ion is 2.00, by Mössbauer spectroscopy (quoted by Matar et al., Zeitschrift für Naturforschung B, 2017).", "A real order can be non-collinear, or repeat over a longer distance than any of the few arrangements that are calculated."], "notes_on_the_results": {"notes": ["The values with spin–orbit coupling rest on a further run, with no atom moved and the spins started along c. All the others leave it out. The states vary steeply with energy near the Fermi level, so their average can be far from the density at that level itself.", "Learned potentials relaxed some other structures of this formula and put them higher, and DFT didn't calculate them, so one may still be lower. The nearest are in space groups I4_1md and Pnma, and are estimated to lie about 45 and 105 meV per atom higher.", "The relaxed crystal is itself among the listed phases, one from the Materials Project, and the Materials Project or the COD lists a sample in its space group.", "The magnetic order is undecided, since the lowest states are too close to rank with confidence."]}, "run_times": {"relaxation_and_ground_state": ["r²SCAN single point, 3 runs (12 atoms, spin-polarised): from 15 s (32 k-points) to 37 s (250 k-points, light settings) on 4 vCPUs (AMD EPYC), summing to 82 s.", "r²SCAN single point, 10 runs (spin-polarised): from 17 s (12 atoms, 250 k-points, light settings) to 1.8 min (24 atoms, 216 k-points) on 16 vCPUs (AMD EPYC), summing to 9.8 min.", "r²SCAN relaxation (12 atoms, 128 k-points, spin-polarised, 4 steps): 15 s on 16 vCPUs (AMD EPYC).", "r²SCAN single point with band energies (12 atoms, 432 k-points, bands at 60 k-points, spin-polarised): 26 s on 16 vCPUs (AMD EPYC).", "r²SCAN single point with density of states (12 atoms, 5×5×5 k-mesh, 10×10×10 k-mesh for the density of states, spin-polarised): 21 s on 16 vCPUs (AMD EPYC).", "r²SCAN+SOC single point with density of states (12 atoms, 5×5×5 k-mesh, 10×10×10 k-mesh for the density of states): 22 min on 16 vCPUs (AMD EPYC).", "Together these used 8.7 vCPU-hours."]}}